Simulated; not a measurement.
{"formula": "Tb2Ti2O5S2", "space_group": "I4/mmm", "property": "point defect", "of": {"defect": "Tb vacancy"}, "method": {"name": "HSE06 supercell at one k-point, with the atoms held where r²SCAN left them after a search in PBEsol, and corrected for its size", "program": "VASP 6.6.1, with our DFT code for the band gap and the permittivities, and pydefect 0.10.1 for the correction"}, "notes": ["Charges from +1 to −3 were calculated, in a supercell of 99 atoms whose images lie 11.3 Å apart. There, at one mean-value k-point, away from Γ, VASP relaxed 27 defect structures with PBEsol, and then, with r²SCAN, the best at each charge that the defect held. A relaxation stops, often at its first step in the second functional, once it is predicted to gain under 4 meV more in the first or 8 meV in the second, and that gain is counted. One that runs out of steps may have up to 50 meV left. The size correction (after Kumagai and Oba) uses a static permittivity of 24 to 42 by axis.", "At a charge of −1 or above, the vacancy's holes can bond the anions around it in many ways. So further starting structures brought those anions together, or moved one towards the empty site. The most promising new structures, if any, were also relaxed in r²SCAN, and count where it finds them clearly lower. A still lower one isn't ruled out. A real Tb ion may take a hole itself, and turn tetravalent, so a state or level that has holes on other atoms may not be real.", "Only the nearest neighbours are listed, so longer bonds may be left out.", "The remaining notes are on the crystal's structure and ground state.", "Tb is calculated as trivalent, with its 4f electrons held in the core, so their moment and levels are left out. Its PAW file is pslibrary's, regenerated with an added f projector that was set by agreement with VASP.", "Tb's filled 4f level can really lie above the anions' bands, and narrow the gap greatly."], "caution": "Some of these results are doubtful; see the notes after them.", "values": {"host_band_gap_eV": 1.89, "stable_charges": null, "transition_levels": [{"charges": "+1/-3", "above_valence_band_eV": null, "below_conduction_band_eV": null}]}, "structure": {"cell": {"a": 3.778, "c": 22.951}, "sites": [["Tb", "4e", 0, 0, 0.3339], ["Ti", "4e", 0, 0, 0.0783], ["O", "2a", 0, 0, 0], ["O", "8g", 0, 0.5, 0.099], ["S", "4e", 0, 0, 0.2046]], "relaxed_in": "r²SCAN", "starting_structure": "a measured one from the Crystallography Open Database"}, "ground_state": {"method": "r²SCAN", "program": "our DFT code", "energy_above_hull_meV_per_atom": 0, "magnetic_order_without_4f_moments": "none"}, "notes_on_the_results": {"notes": ["VASP then ran HSE06 on four of the defect's structures and on the perfect cell, with the atoms held. Those are the states that were stable in r²SCAN or might become so, and the hybrid hasn't tested any other charge. The valence-band top is the perfect cell's highest level, moved by r²SCAN's step from its k-point to the true top, and the gap of 1.9 eV is HSE06's by our DFT code. The 4f electrons of Tb are held in the core, so any band edge, level or trapping that they would bring is left out.", "As the Fermi level rises through the gap, the defect's charge seems to go from +1 to −3. (+1/−3) isn't settled: at a charge of 0, its electron might trap itself in so polar a crystal, and no distortion that would trap it was calculated. Whatever that state's energy, the charges +1 and −1 cross 1.08 eV above the valence-band top and 0.82 eV below the conduction-band bottom, so the donor level is at least that deep. The charge of −3 may not be stable at all, since the state at a charge of 0 may lie lower.", "Counting from the valence-band top, the study from r²SCAN's energies, in the same gap, has (+1/−3) unsettled at 0.85 eV.", "At a charge of −3, its 4 nearest O (at first 2.44 Å away) move about 0.2 Å outwards, and its 5 nearest S (at first 2.81 to 2.97 Å away) move by under 0.05 Å on average. At a charge of +1, one S atom nearby moves 2.2 Å towards the site, and then has 2 S at 2.06 to 2.09 Å.", "These further numbers aren't settled. By HSE06's own states, at +1, −1, −2 and −3, (+1/−3) lies 0.94 eV above the valence-band top.", "The remaining notes are on the crystal's structure and ground state.", "At its size, the gap in r²SCAN is typically 20 to 40% too narrow, by our tests, and can be under half the real one."], "on_the_method": {"known_error": "This sort of defect wasn't checked systematically, but donors' levels deeper than 0.1 eV were 0.3 eV from measured ones on average, and anion vacancies' 0.5 eV."}}, "run_times": {"this_property": ["Our DFT code, r²SCAN single point (11 atoms, 72 k-points): 11 s on 4 vCPUs (AMD EPYC).", "Our DFT code, HSE06 single point with band energies (11 atoms, 147 k-points, bands at 1 k-point): 84 s on 16 vCPUs (AMD EPYC).", "Our DFT code, r²SCAN single point with band energies (11 atoms, 144 k-points, bands at 4 k-points): 11 s on 4 vCPUs (AMD EPYC).", "Our DFT code, r²SCAN DFPT Γ-point phonons, permittivity and Born charges with their ground state (11 atoms, 128 k-points, 512-point k-mesh for the field's response in a reduced basis, 1,536-point k-mesh for the sum of the electric susceptibility): 8.1 min on 16 vCPUs (AMD EPYC).", "pydefect, finite-size charge corrections, 39 runs: 2 to 6 s each on 4 vCPUs, summing to 1.8 min.", "Its runs, timed or not, include those on the perfect crystal, and the semilocal search for the defect's structures."]}}